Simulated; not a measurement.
{"formula": "AgCrSnSe4", "space_group": "Imma", "property": "dielectric response", "method": {"name": "r²SCAN finite displacements for the vibrations and the Born charges, by forces and Berry phases, and PBEsol+U (U = 2.8 eV on Cr) perturbation theory for the electronic permittivity, at 0 K, in its magnetic order", "program": "dft", "known_error": "In our tests on magnetic insulators, nearly all with a U, PBEsol's electronic permittivity on its own structures was typically 17% above the measured one (17 crystals, whose mean errors ran from 5 to 40%), and in CrN, where it stood in as it does here, both permittivities were about 35% above those of one measured film."}, "notes": ["The values leave out spin–orbit coupling.", "The remaining notes are on the crystal's structure and ground state.", "r²SCAN can choose the wrong magnetic order, or give one to a crystal that really has none."], "caution": "Some of these results are doubtful; see the notes after them.", "structure": {"cell": {"a": 7.699, "b": 7.929, "c": 10.952}, "sites": [["Ag", "4e", 0, 0.25, 0.641], ["Cr", "4c", 0.25, 0.25, 0.25], ["Sn", "4a", 0, 0, 0], ["Se", "8h", 0, 0.0345, 0.2451], ["Se", "8i", 0.2421, 0.25, 0.0158]], "relaxed_in": "r²SCAN", "starting_structure": "a calculated one from the Materials Project"}, "values": {"static_permittivity": null, "electronic_permittivity": null, "ionic_permittivity": null, "refractive_index": null, "principal_refractive_indices": null, "birefringence": null, "reflectance_below_the_gap": null, "electronic_polarisability_Å3_per_formula_unit": null, "static_permittivity_tensor": null, "electronic_permittivity_tensor": null, "born_charges_e": null, "infrared_active_frequencies_cm-1": null, "permittivity_that_each_adds": null, "other_optical_frequencies_cm-1": null, "highest_polar_longitudinal_frequency_cm-1": null}, "ground_state": {"method": "r²SCAN", "program": "dft", "energy_above_hull_meV_per_atom": 0, "magnetic_order": "antiferromagnetic"}, "notes_on_the_results": {"notes": ["Those differ slightly, which adds to the error of any difference between the runs, and can by itself fail a check.", "Perturbation theory here doesn't take r²SCAN with spin, so the electronic permittivity is PBEsol+U's, on the same structure. HSE06 gave no electronic permittivity. One of its runs stopped before its end. So PBEsol stood in for HSE06, with a U of 2.8 eV on Cr. In our tests PBEsol+U's value was 8 to 34% above HSE06's in seven magnets, and 81% in one with a narrow gap, so it doesn't compare well with another crystal's in HSE06.", "The numbers that follow are only as calculated, and are too unsure to count as results. In PBEsol+U the least direct gap is only 0.12 eV, under our limit of 0.3 eV, below which the response to a field may not be converged.", "Electronic permittivity ε∞, with the ions held: 17.53 along a, 13.61 along b and 17.46 along c, with a mean of 16.20. Well below the gap and above the vibrations, the mean gives a refractive index of 4.025, and the birefringence is 0.498.", "Born charges in e, as means over directions: Ag +1.06, Cr +1.73 (principal values +0.84, +1.38 and +2.98), Sn +3.96 (principal values +2.42, +3.14 and +6.32), Se1 −1.50 (principal values −1.83, −1.78 and −0.91), Se2 −1.87 (principal values −2.09, −2.05 and −1.48).", "Static permittivity, with the ions free and the cell held: 20.6 along a, 19.5 along b and 20.8 along c, with a mean of 20.3. Of the 4.12 that the ions add to the mean permittivity, 1.30 comes from the vibration at 150 cm⁻¹ (kinetic energy 40% Sn, 38% Se and 18% Ag), 0.41 from that at 234 cm⁻¹ (77% Cr and 23% Se) and 0.35 from that at 176 cm⁻¹ (70% Se and 30% Sn). The lowest vibration that adds 0.1 or more is at 60 cm⁻¹ (45% Sn and 39% Se), and adds 0.34. The polar vibrations' mean frequency, weighted by what each adds and taken over inverse squares, is 118 cm⁻¹.", "Optical vibrations at Γ, without the longitudinal shift, run from 55 to 269 cm⁻¹, and number 39. The lowest optical vibration's kinetic energy is 60% Sn and 38% Se, and the highest one's 68% Cr and 27% Se. With the field that a long polar wave brings, the highest frequency in any direction is 270 cm⁻¹.", "A comparison in PBEsol, with a U of 2.8 eV on Cr, on the crystal relaxed again, gave no result. In PBEsol+U the least direct gap is only 0.15 eV, under our limit of 0.3 eV, below which the response to a field may not be converged. That relaxation, and any run in PBEsol with phonons or Berry phases, count in this record's times, but not in its values.", "The remaining notes are on the crystal's structure and ground state.", "The ground state's band edges weren't searched for again with spin–orbit coupling, so its gap with that may be too wide.", "Without a U, the gap in r²SCAN of a compound with moments on an open d shell can be several times too narrow."]}, "run_times": {"this_property": ["r²SCAN finite-difference Γ-point phonons with their ground state (28 atoms, 72 k-points, spin-polarised): 13 min on 16 vCPUs (AMD EPYC).", "r²SCAN single point with Berry-phase polarisation, 16 runs (28 atoms, 100 k-points, spin-polarised): 63 s to 7.5 min each on 16 vCPUs, summing to 45 min.", "HSE06 single point (28 atoms, 18 k-points, spin-polarised): 3.5 min on 16 vCPUs (Intel Xeon).", "HSE06 DFPT permittivity and Born charges with their ground state, unfinished (28 atoms, 18 k-points, spin-polarised): 15 h on 32 vCPUs (Intel Xeon).", "PBEsol+U single point, 6 runs (28 atoms, 3×3×3 k-mesh, spin-polarised): 24 to 37 s each on 4 vCPUs (AMD EPYC), summing to 3.1 min.", "PBEsol+U single point, 3 runs (28 atoms, spin-polarised): from 21 s (72 k-points) to 38 s (64 k-points) on 16 vCPUs, summing to 89 s.", "PBEsol+U search for the lowest filling of the orbitals (28 atoms, 4 k-points, spin-polarised, light settings): 33 s on 4 vCPUs (AMD EPYC).", "PBEsol+U single point with band energies, 5 runs (28 atoms, 72 k-points, spin-polarised): from 18 s (bands at 4 k-points) to 2.4 min (bands at 72 k-points) on 16 vCPUs, summing to 4.9 min.", "PBEsol+U DFPT permittivity and Born charges with their ground state (28 atoms, 72 k-points, spin-polarised): 1.9 h on 32 vCPUs (Intel Xeon).", "PBEsol+U DFPT permittivity and Born charges with their ground state (28 atoms, 240 k-points, further k-points of its own for the field's response, spin-polarised): 25 min on 16 vCPUs (Intel Xeon).", "PBEsol+U relaxation (28 atoms, 36 k-points, spin-polarised, 6 steps): 26 s on 16 vCPUs (AMD EPYC).", "Together these used 566 vCPU-hours."]}}